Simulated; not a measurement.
{"formula": "PtF4", "space_group": "Cmce", "property": "orbital make-up of the electronic states", "method": {"name": "r²SCAN+rVV10, with Löwdin's projections of the states", "program": "our DFT code", "known_error": "In our tests on 61 crystals, our DFT code and VASP agreed within 0.05 eV on a centre and 1 point on a share nine times in ten, but another choice of orbitals often changes a share by 10 to 60% of itself, and typically moves a centre by 0.1 eV, or by 0.3 for an early metal's d and 0.7 for a metal's p."}, "notes": ["Our DFT code projects the states on free atoms' orbitals, made orthogonal by Löwdin's method, and our own script averages over energy, so counts and shares are approximate.", "A shell's centre is the mean energy of the middle 80% of its filled states, over all its element's atoms, and its marks are the means around their 10% and 90% points. Its count includes its share of the bonds, so a formally empty shell has one too.", "What a shell has below the lowest energy that is counted, as in the 2s bands of N, O and F, is left out, so its count can be short.", "Energies are from the valence-band top, and states are counted down to −12 eV. A shell may have gaps between its marks, so its centre is a mean and needn't be a level. Weight in a distant band can pull a mark far out, and the centre too.", "The shares of the highest filled and the lowest empty state are means over any states that are degenerate with them. Those within 0.3 eV can differ, since a flatter band nearby can outweigh that state.", "The rest of the states lies in shells that aren't named, such as most elements' outer s, or in no orbital, as between the atoms. Most metals' empty p shells aren't projected on, so their neighbours' counts and shares take in part of that weight.", "These states are calculated without spin–orbit coupling, which would split Pt 5d."], "caution": "The crystal's structure or ground state is in some doubt; see the notes after the results.", "values": {"filled_shells": {"Pt 5d": {"electrons_per_atom": 7.4, "centre_eV": -3.81, "lower_mark_eV": -7.6, "upper_mark_eV": -0.3}, "F 2p": {"electrons_per_atom": 5.5, "centre_eV": -3.92, "lower_mark_eV": -7.3, "upper_mark_eV": -0.8}}, "shares_within_0.3_eV_of_the_valence_band_top_percent": {"F 2p": 66, "Pt 5d": 33, "the rest": 1}, "shares_within_0.3_eV_of_the_conduction_band_bottom_percent": {"Pt 5d": 62, "F 2p": 32, "the rest": 6}, "shares_of_the_highest_filled_state_percent": {"F 2p": 73, "Pt 5d": 26}, "shares_of_the_lowest_empty_state_percent": {"Pt 5d": 64, "F 2p": 30, "the rest": 6}}, "structure": {"cell": {"a": 5.373, "b": 9.308, "c": 4.672}, "sites": [["Pt", "4a", 0, 0, 0], ["F", "8e", 0.25, 0.0928, 0.25], ["F", "8f", 0, 0.1535, 0.7279]], "relaxed_in": "r²SCAN+rVV10", "starting_structure": "a calculated one from the Alexandria database"}, "ground_state": {"method": "r²SCAN+rVV10", "program": "our DFT code", "energy_above_hull_meV_per_atom": 73, "magnetic_order": "none"}, "notes_on_the_results": {"notes": ["The remaining notes are on the crystal's structure and ground state.", "The crystal's relaxation began in space group P2_1/c with 10 atoms in the primitive cell, and ended within 0.03 Å of the higher symmetry of space group Cmce.", "The crystal lies 73 meV per atom above another structure of this formula, a measured one (COD 4030430) in space group Fdd2.", "In our tests on compounds of Rh, Ir, Pd, Pt or Au with oxygen or a halogen, so narrow a gap in r²SCAN+rVV10 was typically 45 to 65% narrower than HSE06's, which may itself be too wide."]}, "run_times": {"this_property": ["Our DFT code, r²SCAN+rVV10 single point with density of states (10 atoms, 294 k-points, 12×12×12 k-mesh for the density of states): 22 s on 16 vCPUs (Intel Xeon)."]}}